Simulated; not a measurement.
{"formula": "Cs2NaNiCl6", "space_group": "P-3m1", "property": "magnetic ground state among collinear orders", "method": {"name": "r²SCAN+U+rVV10 (U = 2.4 eV on Ni)", "program": "dft", "known_error": "On oxides and halides with a U in our tests, it told rightly whether a magnet has a net moment or is an antiferromagnet in 158 of 184, missed measured ordered moments by 0.3 μB on average, and gave an order to 10 of 11 that really have none. Its competing phases and elements may have used any of our builds. Put on one zero, their energies agreed within 0.13 meV per atom in nine of ten, but about one magnetic run in fifty ended in another state."}, "notes": ["The moments are spins alone, and a site's is that within a sphere whose radius is about 0.4 of its atom's shortest bond.", "The polarisation is averaged over about 0.1 eV."], "caution": "Some of these results are doubtful; see the notes after them.", "values": {"magnetic_order": "ferromagnetic", "kind_of_order_is_decided_in_this_method": false, "net_moment_μB_per_formula_unit": 1.0, "magnetisation_T": 0.043, "site_moments_μB": {"Ni": 1.37, "Cl": -0.05}, "spin_polarisation_at_fermi_level_percent": 100, "whole_band_gap_of_the_insulating_spin_eV": 2.86, "list_of_orders": [{"order": "parallel spins", "energy_meV_per_magnetic_atom": 0}, {"order": "spins opposed in all of the Ni–Ni pairs at 6.34 Å and none at 7.04 Å", "energy_meV_per_magnetic_atom": 0.2}, {"order": "spins opposed in none of the Ni–Ni pairs at 6.34 Å and 1/3 at 7.04 Å", "energy_meV_per_magnetic_atom": 28}, {"order": "spins opposed in none of the Ni–Ni pairs at 6.34 Å and 2/3 at 7.04 Å", "energy_meV_per_magnetic_atom": 60}]}, "structure": {"cell": {"a": 7.039, "c": 6.343}, "sites": [["Cs", "2d", "1/3", "2/3", 0.2515], ["Na", "1a", 0, 0, 0], ["Ni", "1b", 0, 0, 0.5], ["Cl", "6i", 0.1597, 0.8403, 0.7115]], "relaxed_in": "r²SCAN+U+rVV10 (U = 2.4 eV on Ni)", "starting_structure": "a calculated one, made by putting other elements into a structure from the Materials Project or the Crystallography Open Database and relaxing it with the learned potential PET-OMat"}, "ground_state": {"method": "r²SCAN+U+rVV10", "program": "dft", "energy_above_hull_meV_per_atom": 68}, "notes_on_the_results": {"notes": ["By their coarse meshes of k-points, the list's energies can be several meV off.", "The magnetic order is undecided, since the lowest states are too close to rank with confidence. One of them has opposed spins and no net moment, and the values are for another.", "This is the lowest state found from eight collinear starts. The list's distances and energies, per Ni, are from rougher runs with fewer k-points, on the structure relaxed from parallel spins. With the full k-points, and relaxed only where that promised a gain, the best other state lies 0.1 meV per Ni higher. The list leaves out further states, from +60 up.", "The electrons with a U may settle in several states, and this is the lowest that a search found in this cell.", "It is a half-metal, with its gap in the minority spin.", "The crystal comes out as a metal with its U, which suits insulators: a U favours moments, and an order of charges or orbitals that would open a gap can be missed."]}}